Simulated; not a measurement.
{"material": "A free film of monoclinic (P2₁/c) Hf0.5Zr0.5O2 with (111) faces, 8 layers of cations thick, at its crystal's own lattice, bare", "series": ["A free film of monoclinic (P2₁/c) Hf0.5Zr0.5O2 with (111) faces, at its crystal's own lattice, bare. What changes is the thickness.", "A free film of a compound in the phase monoclinic (P2₁/c) with (111) faces, 8 layers of cations thick, at its crystal's own lattice, bare. What changes is the compound.", "A free film of Hf0.5Zr0.5O2 with faces that come from the fluorite cube's {111}, 8 layers of cations thick, at its crystal's own lattice, bare. What changes is the phase and its face.", "A free film of monoclinic (P2₁/c) Hf0.5Zr0.5O2 with (111) faces, 8 layers of cations thick, bare. What changes is the strain.", "A free film of monoclinic (P2₁/c) Hf0.5Zr0.5O2 with (111) faces, 8 layers of cations thick, at its crystal's own lattice, with both faces ended alike. What changes is the ending."], "method": "Plane-wave PAW DFT in VASP 6.6.1, with static nuclei and a 600 eV cutoff, on a neutral periodic film of Zr16Hf16O64 with 14 Å of vacuum and a dipole correction. It was cut from the crystal's r²SCAN+rVV10 structure (indexed on a cell of 5.107, 5.209 and 5.268 Å at 90.0°, 99.2° and 90.0°), with a face of 7.295 × 7.409 Å at 115.0°. Hf and Zr fill alternate planes, which cross the film. Energies are on a 1×2 k-mesh that is shifted off Γ. Levels are on a 2×2 one with Γ, which can miss a band's edge, and so are HSE06's energies, as differences from r²SCAN+rVV10's. One-shot HSE06 is HSE06's energy and levels on r²SCAN+rVV10's orbitals, without self-consistency. There is no vibrational energy, substrate or electrode. The learned potential PET-MAD, with an electrostatic term of ours, relaxed 554 arrangements of a face on 1 cut between the layers of cations, with the inside held, and then 10 whole films. It also relaxed 4 starts made from the forms that like films take at another thickness or strain, in a smaller cell or in a like compound, or from its own with Hf and Zr exchanged. With steps from PET-MAD, r²SCAN+rVV10 relaxed 1 structure. No larger cell was searched, and no other phase unless this film or a like one fell into it. Every atom was free, with no symmetry. The other functionals' values are single points on that structure and on its crystal's. By our own marks, a film keeps its phase if at most a twentieth of its middle layers' bonds break, as few are new, and as vectors they lie within 0.42 Å of the crystal's on average. A bond that moves by over 1.2 Å counts as broken.", "known_errors": ["r²SCAN+rVV10's bare surface energies, as means over Wulff shapes, against 17 measured on oxides, nearly all by calorimetry on powders: 28% off on average (our mark is 25%), and 7 are too large in size; the changes between them are 79% off (mark 50%), and 37 of 49 go the right way. This missed our marks. The measurements disagree too: monoclinic ZrO2 has 3.45 J/m² by its heat of solution (Radha et al., 2009), and 1.93 by that of adsorbing water (Drazin and Castro, 2015).", "r²SCAN+rVV10's shifts of the outer atoms, against 18 from diffraction on TiO2, Al2O3, MgO and ZnO: 64% off on average (our mark is 40%), and 12 are too large in size; 16 of 18 have the right sign. This missed our marks.", "The crystals' ionisation energies in HSE06, one-shot or self-consistent, against 9 from photoemission on oxides and GaN: 7% off on average (our mark is 10%), and 3 are too large in size; the changes between them are 71% off (mark 50%), and 24 of 27 go the right way. This missed our marks.", "A search with twice the effort, from another seed, found a lower form, by over 0.02 J/m², in 0 of 40 bare films that keep their phase. The largest gain was 0.00 J/m², or 0% of their mean surface energy.", "The records give the forms so found, but a film with no such start may have missed as much.", "In PBEsol, Quantum ESPRESSO's energies for each area differ from VASP's by 1.1% on average, in 82 of our bare films.", "On average over the 306 of our bare Hf0.5Zr0.5O2 films that had both, one-shot HSE06 differs from self-consistent HSE06 by 0.2% in the energy for each area, +0.05 eV (+0.6%) in the ionisation energy and +0.13 eV (+2.4%) in the gap."], "thickness_at_the_crystal's_density_nm": 2.26, "r²SCAN+rVV10_phase": "Of the 140 bonds that its middle has as cut, it has broken 0, and it has made 0 new. As vectors they lie 0.03 Å from the crystal's. The coordination there is 6.7. So it keeps its phase.", "energies": {"about": "The film's energy over that of its crystal, for the area of its two faces, so it's their mean.", "surface_energy_J_per_m2": {"r²SCAN+rVV10": 1.644, "r²SCAN": 1.409, "PBEsol": 1.34, "LDA": 1.582, "one-shot HSE06": 1.294, "spread_as_percent_of_the_main_value": 21}, "the_compound's_usual_phase": "monoclinic (P2₁/c)", "the_film's_energy_over_that_phase's_crystal_meV_per_cation": {"r²SCAN+rVV10": 314.2, "r²SCAN": 269.2, "PBEsol": 256.0, "LDA": 302.3, "one-shot HSE06": 247.2}}, "r²SCAN+rVV10_stress": {"about": "The film's stress beyond its crystal's, as the mean of its two faces. It's positive where a face would shrink, and x is along the cell's first axis.", "surface_stress_N_per_m": {"xx": 4.68, "yy": 1.97, "xy": -1.41}}, "levels_eV": {"the_top's_vacuum_over_the_bottom's": {"r²SCAN+rVV10": -0.02, "r²SCAN": -0.02, "PBEsol": -0.01, "LDA": -0.02}, "about_the_edges": "Against the vacuum beside each face. The film's own edges are its last filled and first empty levels, wherever in the film they lie. The crystal's edges are those of the bulk, placed by the mean potential at the middle layers' cations, so they leave out surface states and confinement.", "the_film's_own_edges": {"r²SCAN+rVV10": {"top": {"ionisation_energy": 7.12, "electron_affinity": 2.97}, "bottom": {"ionisation_energy": 7.14, "electron_affinity": 2.99}, "gap": 4.16}, "one-shot HSE06": {"top": {"ionisation_energy": 7.87, "electron_affinity": 2.52}, "bottom": {"ionisation_energy": 7.89, "electron_affinity": 2.54}, "gap": 5.36}}, "the_crystal's_edges": {"r²SCAN+rVV10": {"top": {"ionisation_energy": 7.3, "electron_affinity": 3.03}, "bottom": {"ionisation_energy": 7.32, "electron_affinity": 3.05}, "gap": 4.27}, "one-shot HSE06": {"top": {"ionisation_energy": 8.03, "electron_affinity": 2.58}, "bottom": {"ionisation_energy": 8.05, "electron_affinity": 2.6}, "gap": 5.45}}}, "r²SCAN+rVV10_structure": {"about": "Coordinations are Hoppe's effective ones, with their weighted bond lengths. An anion's charge is Bader's, with its hydrogens'. A face's anions are those down to 1.2 Å under its outer layer of cations.", "space_group_within_0.05_A": "P1", "its_cut_leaves_two_like_faces": true, "the_crystal": {"coordination": 6.7, "bond_A": 2.134, "bader_charge_e": 2.66, "anions": ["4 O on 3 cations at 2.09 Å, -1.31 e", "4 O on 4 cations at 2.20 Å, -1.36 e"]}, "layers_of_cations_from_the_top": {"coordination": [5.6, 6.7, 6.7, 6.7, 6.7, 6.7, 6.7, 5.5], "bond_A": [2.109, 2.13, 2.133, 2.134, 2.134, 2.133, 2.131, 2.106], "bader_charge_e": [2.63, 2.66, 2.66, 2.66, 2.66, 2.66, 2.66, 2.63]}, "spacings_between_them_A": [2.82, 2.831, 2.829, 2.828, 2.828, 2.83, 2.819], "their_changes_from_the_crystal's_percent": [-0.2, 0.2, 0.2, 0.1, 0.1, 0.2, -0.2], "each_face's_anions_and_any_foreign_ones_inside": {"top": ["2 O on 2 cations at 2.00 Å, -1.26 e", "4 O on 3 cations at 2.15 Å, -1.33 e", "2 O on 4 cations at 2.21 Å, -1.35 e"], "bottom": ["2 O on 2 cations at 2.00 Å, -1.26 e", "4 O on 3 cations at 2.15 Å, -1.33 e", "2 O on 4 cations at 2.21 Å, -1.34 e"]}, "cell_A": [[7.295, 0.0, 0.0], [-3.13, 6.715, 0.0], [0.0, 0.0, 36.0]], "fractional_positions": {"O": "0.2500 0.2775 0.8055; 0.8901 0.3770 0.7986; 0.4432 0.0014 0.7958; 0.8695 0.8798 0.7914; 0.0956 0.7061 0.7613; 0.4967 0.5720 0.7593; 0.0316 0.1935 0.7470; 0.6747 0.2970 0.7426; 0.6225 0.9403 0.7282; 0.2625 0.0383 0.7230; 0.8123 0.6779 0.7163; 0.2157 0.5297 0.7115; 0.4505 0.3657 0.6820; 0.8518 0.2063 0.6760; 0.3973 0.8521 0.6714; 0.0587 0.9566 0.6637; 0.9721 0.5906 0.6516; 0.6268 0.6983 0.6450; 0.1758 0.3497 0.6367; 0.5740 0.1906 0.6323; 0.8150 0.0234 0.6035; 0.2134 0.8577 0.5980; 0.7619 0.5119 0.5924; 0.4275 0.6206 0.5845; 0.3327 0.2487 0.5731; 0.9897 0.3560 0.5656; 0.5398 0.0100 0.5589; 0.9383 0.8483 0.5541; 0.1784 0.6815 0.5248; 0.5762 0.5140 0.5192; 0.1246 0.1686 0.5138; 0.7895 0.2771 0.5058; 0.6942 0.9049 0.4948; 0.3527 0.0133 0.4873; 0.9024 0.6672 0.4803; 0.3007 0.5054 0.4755; 0.5407 0.3388 0.4462; 0.9385 0.1712 0.4406; 0.4875 0.8259 0.4354; 0.1510 0.9336 0.4275; 0.0564 0.5617 0.4161; 0.7156 0.6703 0.4087; 0.2650 0.3236 0.4016; 0.6640 0.1637 0.3968; 0.9050 0.9966 0.3679; 0.3029 0.8325 0.3629; 0.8506 0.4836 0.3562; 0.5110 0.5914 0.3490; 0.4245 0.2254 0.3371; 0.0795 0.3296 0.3297; 0.6268 0.9755 0.3235; 0.0282 0.8213 0.3184; 0.2628 0.6576 0.2892; 0.6662 0.5034 0.2836; 0.2151 0.1432 0.2781; 0.8628 0.2431 0.2719; 0.8069 0.8846 0.2581; 0.4464 0.9888 0.2540; 0.9846 0.6142 0.2401; 0.3818 0.4817 0.2396; 0.6107 0.3110 0.2092; 0.0349 0.1800 0.2035; 0.5873 0.8019 0.2024; 0.2382 0.9070 0.1945", "Hf": "0.1843 0.0229 0.7790; 0.7211 0.0850 0.7773; 0.5340 0.6743 0.7023; 0.1026 0.7452 0.6992; 0.8971 0.3343 0.6221; 0.4626 0.4074 0.6203; 0.2611 0.9916 0.5440; 0.8248 0.0633 0.5417; 0.6233 0.6484 0.4654; 0.1878 0.7212 0.4632; 0.9863 0.3061 0.3866; 0.5513 0.3798 0.3846; 0.3505 0.9667 0.3094; 0.9125 0.0352 0.3061; 0.7002 0.6108 0.2304; 0.2956 0.7232 0.2285", "Zr": "0.1856 0.4601 0.7733; 0.7780 0.5729 0.7708; 0.5669 0.1493 0.6943; 0.1274 0.2175 0.6912; 0.9278 0.8047 0.6161; 0.4917 0.8774 0.6139; 0.2915 0.4630 0.5374; 0.8550 0.5352 0.5350; 0.6540 0.1207 0.4588; 0.2170 0.1920 0.4565; 0.0167 0.7770 0.3802; 0.5814 0.8494 0.3783; 0.3752 0.4373 0.3015; 0.9437 0.5083 0.2982; 0.7592 0.0978 0.2224; 0.2951 0.1576 0.2207"}}, "run_times": ["a crystal's r²SCAN+rVV10 relaxation in VASP, with steps from PET-MAD (12 atoms): 255 s on 16 vCPUs (AMD EPYC).", "a search of the faces with the learned potential PET-MAD, 2 runs (96 atoms): 373 to 537 s each on 16 vCPUs (AMD EPYC).", "a film's r²SCAN+rVV10 relaxation in VASP, with steps from PET-MAD (96 atoms): 1,304 s on 32 vCPUs (AMD EPYC).", "relaxations with the learned potential PET-MAD, 2 runs (96 atoms): 75 to 79 s each on 8 vCPUs (AMD EPYC).", "a film's single points in VASP, in r²SCAN+rVV10, r²SCAN, PBEsol and the LDA, with Bader's charges by critic2 (96 atoms): 1,526 s on 32 vCPUs (Intel Xeon).", "a film's one-shot HSE06 single point in VASP, after one in r²SCAN+rVV10 (96 atoms): 4,264 s on 32 vCPUs (Intel Xeon).", "a crystal's single points in VASP, in r²SCAN+rVV10, r²SCAN, PBEsol and the LDA, with Bader's charges by critic2 (12 atoms): 268 s on 8 vCPUs (AMD EPYC).", "a crystal's one-shot HSE06 single point in VASP, after one in r²SCAN+rVV10, 2 runs (12 atoms): 210 to 264 s each on 8 vCPUs (AMD EPYC).", "a crystal's single points in VASP, in r²SCAN+rVV10, r²SCAN, PBEsol and the LDA, with Bader's charges by critic2 (12 atoms): 322 s on 16 vCPUs (AMD EPYC)."]}